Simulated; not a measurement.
{"formula": "Ni2Si0.75Fe0.25O4", "space_group": "Fd-3m", "property": "random alloy", "of": {"alloy": "Ni2Si1-xFexO4", "x": 0.25}, "method": {"name": "r²SCAN+U (U = 2.4 eV on Ni and 2.5 eV on Fe) on a special quasirandom cell of 112 atoms, at 0 K and without the entropy of mixing", "program": "The DFT code, and icet 4.0 for the arrangement", "known_error": "We have no test on such alloys, and in our tests on eight alloys of two metals, the mixing energy missed the measured or fitted one by 17 meV per atom on average, and by 48 in Cu–Au."}, "notes": ["In our tests two codes' mixing energies differed by up to 1.3 meV per atom, which here would be 0.05 eV in the interaction parameter.", "r²SCAN+U can choose the wrong magnetic order for an end member, or give one to a crystal that really has none.", "The cell holds only 4 Fe atoms, so it is a rough stand-in for a random alloy.", "The distances are means over each shared site's 4 nearest atoms."], "caution": "Some of these results are doubtful; see the notes after them.", "values": {"mixing_energy_meV_per_atom": 4.5, "interaction_parameter_eV_per_shared_site": 0.167, "formation_energy_eV_per_atom": -1.862, "net_spin_moment_μB_per_atom": 0.36, "mean_sizes_of_spin_moments_in_atomic_spheres_μB": {"Ni": 1.61, "Fe": 3.71, "O": 0.1}, "density_g_per_cm3": 5.38, "volume_Å3_per_atom": 9.54, "volume_above_vegards_law_percent": 0.2, "mean_nearest_neighbour_distances_Å": {"Si–O": 1.66, "Fe–O": 1.9}}, "structure": {"origin_choice": 2, "cell": {"a": 8.114}, "sites": [["Ni", "16c", 0, 0, 0], [{"Si": 0.75, "Fe": 0.25}, "8b", 0.375, 0.375, 0.375], ["O", "32e", 0.2528, 0.2528, 0.2528]], "relaxed_in": "r²SCAN+U", "starting_structure": "one between the relaxed Ni2SiO4 and Ni2FeO4, both begun in the structure of Ni2SiO4, which is a measured one from the Crystallography Open Database"}, "ground_state": {"method": "r²SCAN+U", "program": "dft", "energy_above_hull_meV_per_atom": 8}, "notes_on_the_results": {"notes": ["The cell has no gap in r²SCAN+U, so HSE06 wasn't run.", "Among measured and predicted phases the hull is of Ni2SiO4 (Fd-3m), Ni7O8 (Fm-3m), NiFe2O4 (Imma) and SiO2 (P3_221), and lies 4 meV per atom below the end members in this structure, from which the mixing energy is taken.", "The mixing energy takes the end members on the cell's own k-points, and would be 4.5 meV per atom with them on their usual meshes. In our tests on small cells of metals, the k-points left errors of up to 4 meV per atom in the mixing energy.", "The cell's spins were started in the ferrimagnetic order that was found for Ni2FeO4, with its ions' orbitals filled as in the end members. Another cell, which was started in Ni2SiO4's order, gave a mixing energy of 11.1 meV per atom, at x = 0.25. No other start was tried, so a lower state may exist, and a real alloy's spins may be disordered. The mixing energy is taken from each end member's own lowest state, which for Ni2SiO4 is antiferromagnetic.", "Of its spins, 4 of the 4 on Fe ended against the net moment, and none had turned over.", "The cell comes out as a metal with its U, which suits insulators: a U favours moments, and an order of charges or orbitals that would open a gap can be missed.", "The structure is the supercell's average, in Ni2SiO4's symmetry, and the atoms lie up to 0.22 Å from its sites. A learned potential took the relaxation's first steps, and DFT finished it.", "The formation energy is relative to Ni's fitted energy, diamond Si, Fe's fitted energy and O₂'s fitted energy."]}, "run_times": {"this_property": ["r²SCAN+U single point, 11 runs: from 3 s (14 atoms, 4×4×4 k-mesh, light settings) to 70 s (28 atoms, 216 k-points, spin-polarised) on 4 vCPUs, summing to 2.9 min.", "r²SCAN+U relaxation (14 atoms, 4×4×4 k-mesh, spin-polarised, 5 steps): 9 s on 4 vCPUs (Intel Xeon 6975P-C).", "r²SCAN+U single point with band energies (28 atoms, 216 k-points, bands at 43 k-points, spin-polarised): 48 s on 16 vCPUs (AMD EPYC).", "r²SCAN+U single point with band energies (28 atoms, 216 k-points, bands at 6 k-points, spin-polarised): 56 s on 4 vCPUs (Intel Xeon 6975P-C).", "The learned potential PET-OMat, first guess at the structure, which DFT may not use (14 atoms): 9 s on 4 vCPUs (AMD EPYC).", "r²SCAN+U single point, 18 runs (14 atoms): from 7 s (4×4×4 k-mesh, spin-polarised) to 29 s (6×6×6 k-mesh, spin-polarised, light settings) on 4 vCPUs (AMD EPYC), summing to 4.2 min.", "r²SCAN+U single point, 7 runs (spin-polarised): from 10 s (14 atoms, 864 k-points) to 20 min (112 atoms, 108 k-points) on 16 vCPUs (AMD EPYC), summing to 39 min.", "r²SCAN+U search for the lowest filling of the orbitals, 3 runs (14 atoms, 16 k-points, spin-polarised, light settings): 7 to 66 s each on 4 vCPUs (AMD EPYC), summing to 85 s.", "r²SCAN+U relaxation, 4 runs (spin-polarised): from 8 s (14 atoms, 7×7×7 k-mesh, 4 steps) to 21 min (112 atoms, 48 k-points, 8 steps) on 16 vCPUs (AMD EPYC), summing to 33 min.", "r²SCAN+U relaxation (14 atoms, 5×5×5 k-mesh, spin-polarised, 6 steps): 19 s on 4 vCPUs (AMD EPYC).", "r²SCAN+U single point with band energies, 7 runs (spin-polarised): from 10 s (14 atoms, 9×9×9 k-mesh, bands at 20 k-points) to 27 min (112 atoms, 108 k-points, bands at 57 k-points) on 16 vCPUs (AMD EPYC), summing to 1.7 h.", "The learned potential PET-OMat, relaxations of the shaken end members, with the choice of their supercell, 2 runs (112 atoms): 58 to 62 s each on 4 vCPUs (AMD EPYC).", "icet and the learned potential PET-OMat, search for a special quasirandom structure, and its relaxation to start DFT from, 2 runs (112 atoms): 63 to 65 s each on 4 vCPUs (AMD EPYC).", "r²SCAN+U relaxation, unconverged, 2 runs (112 atoms, 48 k-points, spin-polarised, 6 steps): 28 to 33 min each on 16 vCPUs (AMD EPYC).", "Together these used 64 vCPU-hours.", "Its runs, timed or not, include those on its pure end members."]}}